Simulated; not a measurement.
{"formula": "C10H8Cl4CuN2", "space_group": "P-1", "property": "magnetic ground state among collinear orders", "method": {"name": "r²SCAN+rVV10", "program": "dft", "known_error": "On insulators without a U in our tests, it told rightly whether a magnet has a net moment or is an antiferromagnet in 124 of 135, missed measured ordered moments by 0.4 μB on average, and gave an order to 9 of 22 that really have none. Its competing phases and elements may have used any of our builds. Put on one zero, their energies agreed within 0.13 meV per atom in nine of ten, but about one magnetic run in fifty ended in another state."}, "notes": ["The moments are spins alone, and a site's is that within a sphere whose radius is about 0.4 of its atom's shortest bond.", "A label such as N1 counts that element's sites, in the structure's order.", "r²SCAN binds monovalent Cu in halides too weakly against divalent Cu and the metal, by 0.3 to 0.5 eV for each Cu atom in our tests against measurement. So it makes the real CuCl, CuBr and CuI unstable, and halides with less Cu too stable.", "Without a U, the gap in r²SCAN+rVV10 of a compound with moments on an open d shell can be several times too narrow."], "caution": "Some of these results are doubtful; see the notes after them.", "structure": {"cell": {"a": 8.31, "b": 8.477, "c": 10.248, "alpha": 74.99, "beta": 69.53, "gamma": 68.45}, "sites": [["N", "2i", 0.0914, 0.0039, 0.2429], ["N", "2i", 0.1855, 0.2526, 0.8249], ["H", "2i", 0.0321, 0.3213, 0.412], ["H", "2i", 0.0456, 0.2796, 0.0312], ["H", "2i", 0.2144, 0.462, 0.0491], ["H", "2i", 0.3277, 0.8659, 0.1171], ["H", "2i", 0.3598, 0.2664, 0.2824], ["H", "2i", 0.4604, 0.5259, 0.8379], ["H", "2i", 0.5137, 0.0289, 0.138], ["H", "2i", 0.4733, 0.5923, 0.3806], ["Cu", "2i", 0.0357, 0.1226, 0.8075], ["C", "2i", 0.0127, 0.1257, 0.3256], ["C", "2i", 0.1031, 0.2237, 0.3438], ["C", "2i", 0.1525, 0.3134, 0.9434], ["C", "2i", 0.2469, 0.4134, 0.952], ["C", "2i", 0.2697, 0.9685, 0.1799], ["C", "2i", 0.2854, 0.19, 0.2736], ["C", "2i", 0.3153, 0.2898, 0.7129], ["C", "2i", 0.3709, 0.0586, 0.1923], ["C", "2i", 0.3824, 0.4499, 0.8345], ["C", "2i", 0.4189, 0.3863, 0.712], ["Cl", "2i", 0.1359, 0.6272, 0.2868], ["Cl", "2i", 0.2015, 0.8698, 0.912], ["Cl", "2i", 0.2118, 0.8421, 0.5838], ["Cl", "2i", 0.3538, 0.2061, 0.5648]], "relaxed_in": "r²SCAN+rVV10", "starting_structure": "a measured one from the Crystallography Open Database"}, "values": {"magnetic_order": "antiferromagnetic", "kind_of_order_is_decided_in_this_method": true, "net_moment_μB_per_formula_unit": 0.0, "site_moments_μB": {"N1": [0.05, -0.05], "N2": [0.05, -0.05], "Cu": [0.6, -0.6], "Cl1": [0.1, -0.1], "Cl2": [0.08, -0.08]}, "list_of_orders": [{"order": "spins opposed in all of the Cu–Cu pairs at 3.91 Å, all at 7.39 Å, none at 7.74 Å and none at 8.03 Å", "energy_meV_per_magnetic_atom": -0.9}, {"order": "spins opposed in all of the Cu–Cu pairs at 3.91 Å, none at 7.39 Å, all at 7.74 Å and all at 8.03 Å", "energy_meV_per_magnetic_atom": -0.9}, {"order": "spins opposed in all of the Cu–Cu pairs at 3.91 Å, none at 7.39 Å, all at 7.74 Å and none at 8.03 Å", "energy_meV_per_magnetic_atom": -0.9}, {"order": "spins opposed in all of the Cu–Cu pairs at 3.91 Å, all at 7.39 Å, none at 7.74 Å and all at 8.03 Å", "energy_meV_per_magnetic_atom": -0.9}, {"order": "the ground state's order (spins opposed in all of the Cu–Cu pairs at 3.91 Å, all at 7.39 Å, all at 7.74 Å and all at 8.03 Å)", "energy_meV_per_magnetic_atom": -0.7}, {"order": "parallel spins", "energy_meV_per_magnetic_atom": 0}]}, "ground_state": {"method": "r²SCAN+rVV10", "program": "dft", "energy_above_hull_meV_per_atom": 295}, "notes_on_the_results": {"notes": ["By their coarse meshes of k-points, the list's energies can be several meV off.", "The lowest orders that were compared lie within 1 meV per magnetic atom of each other, so in this method the crystal would order only below about 10 K, if at all, unless other pairs of spins couple more strongly.", "Its volume ends 6% smaller than in the measured structure from which it began. The calculation leaves out thermal and zero-point expansion.", "Spins are opposed in all of the Cu–Cu pairs at 3.91 Å. The spins form alternating (001) layers, 3.7 to 5.8 Å apart.", "This is the lowest state found from 17 collinear starts. The list's distances and energies, per Cu, are from rougher runs with fewer k-points, on the structure relaxed from parallel spins. With the full k-points, and relaxed only where that promised a gain, this state lies 0.7 meV per Cu below parallel spins. Relaxing this order promised next to no gain, so its structure is the one to which the parallel start relaxed. The order that is lowest in the list has no final run to set against this one, so the pattern of the opposed spins is in doubt. The list leaves out further states, from −0.8 up."]}}